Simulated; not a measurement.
{"formula": "Ga2Al2Sb2O9", "space_group": "Pbam", "property": "electric field gradients and quadrupole couplings", "method": {"name": "r²SCAN", "program": "dft", "known_error": "In our tests on 74 crystals, 83 quadrupole couplings of various elements lay typically 10% from the measured ones, and within 25% four times in five, though small ones can be far off."}, "notes": ["The gradients are for atoms at rest. Vzz is the tensor's principal value of largest size. A coupling is the size of eQVzz/h, for the isotope's tabulated quadrupole moment Q (Stone, IAEA, INDC(NDS)-0833, 2021). A site's number counts its element's sites in the structure's order.", "Spin–orbit coupling is left out, which can move the gradients at and beside Sb. In our tests it moved some heavy elements' by next to nothing, and Bi's in Bi₂Se₃ by over half.", "The remaining notes are on the crystal's structure and ground state.", "The gap in r²SCAN is typically 20 to 30% too narrow, by our tests."], "caution": "Some of these results are doubtful; see the notes after them.", "structure": {"cell": {"a": 7.917, "b": 8.019, "c": 5.738}, "sites": [["Ga", "4g", 0.155, 0.3372, 0], ["Al", "4e", 0, 0, 0.2419], ["Sb", "4h", 0.1801, 0.6673, 0.5], ["O", "2c", 0, 0.5, 0], ["O", "4g", 0.1234, 0.904, 0], ["O", "4h", 0.1365, 0.919, 0.5], ["O", "8i", 0.1399, 0.1956, 0.2581]], "relaxed_in": "r²SCAN", "starting_structure": "a guess, made by putting other elements into another crystal's structure, and relaxing or resizing it with learned potentials"}, "values": {"sites": {"Ga": {"Vzz_1e21_V_per_m2": -5.56, "asymmetry": 0.41, "isotope": "69Ga", "quadrupole_coupling_size_MHz": 23.0, "highest_NQR_line_MHz": 11.8}, "Al": {"Vzz_1e21_V_per_m2": -0.69, "asymmetry": 0.71, "isotope": "27Al", "quadrupole_coupling_size_MHz": 2.45, "highest_NQR_line_MHz": 0.68}, "Sb": {"Vzz_1e21_V_per_m2": -37.2, "asymmetry": 0.05, "Vzz_axis": "at 50° to its shortest bond (to O)", "isotope": "121Sb", "quadrupole_coupling_size_MHz": 489, "highest_NQR_line_MHz": 147}, "O1": {"Vzz_1e21_V_per_m2": 11.8, "asymmetry": 0.15, "isotope": "17O", "quadrupole_coupling_size_MHz": 7.3, "highest_NQR_line_MHz": 2.18}, "O2": {"Vzz_1e21_V_per_m2": -6.25, "asymmetry": 0.94, "isotope": "17O", "quadrupole_coupling_size_MHz": 3.87, "highest_NQR_line_MHz": 1.03}, "O3": {"Vzz_1e21_V_per_m2": 5.06, "asymmetry": 0.68, "isotope": "17O", "quadrupole_coupling_size_MHz": 3.14, "highest_NQR_line_MHz": 0.874}, "O4": {"Vzz_1e21_V_per_m2": -8.01, "asymmetry": 0.81, "isotope": "17O", "quadrupole_coupling_size_MHz": 4.96, "highest_NQR_line_MHz": 1.35}}}, "ground_state": {"method": "r²SCAN", "program": "dft", "energy_above_hull_meV_per_atom": 0, "magnetic_order": "none"}, "notes_on_the_results": {"notes": ["Among the atoms of Sb, Vzz lies along 2 different directions.", "By Löwdin's projections, Sb's p orbital along the axis of Vzz holds 0.83 electrons, and the two across it 0.49 each on average. These counts move charge from anions to cations, so they compare only between sites with like neighbours, and to about 0.03 electron. In our tests such counts followed large changes of a gradient, but not always those of about 10%.", "Where the asymmetry is near 1, Vzz's sign and axis say little."]}, "run_times": {"this_property": ["r²SCAN single point with electric field gradients (30 atoms, 120 k-points): 15 s on 16 vCPUs (AMD EPYC).", "r²SCAN single point (30 atoms, 120 k-points): 17 s on 16 vCPUs (AMD EPYC).", "Together these used 8.5 vCPU-minutes."]}}